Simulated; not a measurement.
{"formula": "Mn2Pd2PtAu2", "space_group": "C2/m", "property": "plasma frequency and Fermi velocity", "method": {"name": "r²SCAN", "program": "The DFT code and BoltzTraP2 26.3.1", "known_error": "In our tests on 28 metals, its plasma frequencies missed the measured ones by 13% in the median and were mostly too high, most of all in the magnets Fe and FeSn, at 1.7 and 2.6 times the measured."}, "notes": ["BoltzTraP2 interpolated the bands from 1860 irreducible k-points. The sums over the Fermi surface are at 300 K, without spin–orbit coupling. The plasma frequency is Drude's, unscreened. All electrons are taken to have one mean free path λ, which isn't calculated. Correlations that make electrons heavier are left out.", "These are the figures of the magnetic order that is given, and can change much with that order.", "The remaining notes are on the crystal's structure and ground state.", "r²SCAN can give a metal moments that are too large, or that the real one lacks, and can choose the wrong order."], "caution": "The crystal's structure or ground state is in some doubt; see the notes after the results.", "structure": {"cell": {"a": 8.658, "b": 4.012, "c": 6.414, "beta": 100.35}, "sites": [["Mn", "4i", 0.29, 0, 0.8567], ["Pd", "4i", 0.421, 0, 0.2675], ["Pt", "2a", 0, 0, 0], ["Au", "4i", 0.1405, 0, 0.4278]], "relaxed_in": "r²SCAN", "starting_structure": "a calculated one from the Alexandria database"}, "values": {"plasma_frequency_eV": 3.74, "rms_fermi_velocity_1e5_m_per_s": 4.82, "resistivity_times_mean_free_path_1e-16_ohm_m2": 19.4, "lowest_plasma_frequency_eV": 3.15, "highest_plasma_frequency_eV": 4.03, "resistivity_times_mean_free_path_along_best_axis_1e-16_ohm_m2": 14.7, "resistivity_times_mean_free_path_along_worst_axis_1e-16_ohm_m2": 26.5}, "ground_state": {"method": "r²SCAN", "program": "dft", "energy_above_hull_meV_per_atom": 55, "magnetic_order": "antiferromagnetic"}, "notes_on_the_results": {"notes": ["The plasma frequency is 4.03 eV along b, 3.98 at 9° from [101] and 3.15 at 8° from [10−1], with a root mean square of 3.74. On their own k-mesh, these sums have 0.36 states per eV and atom at the Fermi level.", "The resistivity times λ is 14.7 × 10⁻¹⁶ Ω m² along b, 20.4 at 22° from [101] and 26.5 at 5° from [10−1], with a harmonic mean of 19.4.", "The remaining notes are on the crystal's structure and ground state.", "The crystal's relaxation moved far from the starting structure."]}, "run_times": {"this_property": ["r²SCAN single point with band energies, 12 runs (14 atoms, 392 k-points, spin-polarised): from 18 s (bands at 99 k-points) to 2.4 min (bands at 372 k-points) on 16 vCPUs, summing to 14 min.", "BoltzTraP2, band interpolation and Boltzmann transport, 4 runs (14 atoms, 14 bands): from 6 s (99 irreducible k-points) to 21 s (1,860 irreducible k-points) on 4 vCPUs (Intel Xeon), summing to 42 s.", "Together these used 3.8 vCPU-hours."]}}